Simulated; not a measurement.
{"series": "A molecule breaks one of a surface atom's bonds (the etchant: HF; the proton's relay: none; the surface: β-Si₃N₄(0001) with 6.0 NH₂ and 6.0 NH per nm²; the site: 1; the bond: to *NH (a back bond); the atom's end groups: F; the atom's bonds to the solid: 3)", "what_changes": "the strain, in %", "about": "These values are gathered from the members' own records, and the series may have further members that aren't given here. A pair of members is compared in the methods that have both. The methods disagree on it if two put it in opposite orders, each by more than any stated margin, and it's otherwise too close to tell if one is within that margin. Signs are counted likewise. A percentage is null where the mean size is within the margin. Agreement between methods doesn't show that they're right.", "quantities": [{"quantity": "the barrier from the lowest earlier minimum on the surface to the saddle, in eV", "methods_and_checks": ["Plane-wave PAW DFT on slabs in VASP 6.6.1, with no zero-point terms. A learned potential proposed the structures, r²SCAN+rVV10 converged them, and any other method is a single point on those. Where 17 saddles from the same search were set against experiments, mostly for small molecules on silicon and metals, r²SCAN+rVV10's energy from the gas was off by 0.38 eV on average (70% of their mean size), and too low in 16. Against seven measured activation energies of eliminations from silanes, halodisilanes and germanes in the gas, r²SCAN+rVV10 with zero-point terms was off by 0.18 eV on average (8%), and missed our mark on the changes between like reactions (0.28 eV off, or about 100% of their mean size). On those molecules ωB97M-V (7%) and CCSD(T) (5%) met our marks. The highest step of one atom's removal didn't predict the measured activation energies of eight whole etches of Si and SiO₂, and missed our mark. Three of those, all by halogens or their atoms, had a stage for which no path to a stable product was found, and the other five were off by 0.8 eV on average (about 80%). These checks, and any counts of repeated searches, are from calculations in our DFT code, another code. The quickest 26 of 28 steps that were searched afresh in both codes had the same sort of outcome, though in one a search found only a part of the path. Their r²SCAN+rVV10 barriers and other energies differed by a mean 0.018 eV (under 2%), and by at most 0.05 eV but for two reaction energies (0.13 and 0.28 eV), whose searches probably found different products. The other 2 weren't compared. RPBE has no dispersion term, so can put a state that dispersion binds, as it does a large adsorbed molecule, far too high. The methods' agreement is therefore also counted without it. A value “on a cluster” is a hybrid's on the slab, corrected to the named method on a cluster that is cut from it, and so isn't independent of that hybrid's."], "members": [{"member": "-4", "note": "Its own record lists a doubt. The bond may stay as a dative one, so this is an addition across it. The path's start lies 0.90 eV above the adsorbed complex. No path up to it was converged, so a higher saddle may lie there.", "r²SCAN+rVV10": 1.55, "CCSD(T) on a cluster": 1.78, "HSE06-D3(BJ)": 1.68, "rev-vdW-DF2": 1.53, "RPBE": 1.76, "ωB97M-V on a cluster": 1.67}, {"member": "-2", "note": "Its own record lists a doubt. The bond may stay as a dative one, so this is an addition across it.", "r²SCAN+rVV10": 1.49, "CCSD(T) on a cluster": 1.69, "HSE06-D3(BJ)": 1.57, "rev-vdW-DF2": 1.47, "RPBE": 1.71, "ωB97M-V on a cluster": 1.57}, {"member": "2", "note": "Its own record lists a doubt. The bond may stay as a dative one, so this is an addition across it.", "r²SCAN+rVV10": 1.3, "CCSD(T) on a cluster": 1.5, "HSE06-D3(BJ)": 1.39, "rev-vdW-DF2": 1.28, "RPBE": 1.54, "ωB97M-V on a cluster": 1.38}, {"member": "4", "note": "Its own record lists a doubt. The bond may stay as a dative one, so this is an addition across it.", "r²SCAN+rVV10": 1.24, "CCSD(T) on a cluster": 1.49, "HSE06-D3(BJ)": 1.37, "rev-vdW-DF2": 1.24, "RPBE": 1.52, "ωB97M-V on a cluster": 1.37}], "agreement": {"margin": 0.03, "all methods but CCSD(T) on a cluster and RPBE and ωB97M-V on a cluster": {"on_each_member's_sign": {"agree": 4, "disagree": 0}, "on_each_pair's_order": {"agree": 5, "disagree": 0, "too_close_to_tell": 1}}, "all methods": {"on_each_member's_sign": {"agree": 4, "disagree": 0}, "on_each_pair's_order": {"agree": 5, "disagree": 0, "too_close_to_tell": 1}}, "HSE06-D3(BJ) against r²SCAN+rVV10": {"on_each_member's_sign": {"agree": 4, "disagree": 0}, "on_each_pair's_order": {"agree": 5, "disagree": 0, "too_close_to_tell": 1}, "mean_difference": 0.107, "mean_absolute_difference_as_percent_of_the_mean_size": 7.7, "mean_absolute_difference_in_changes_between_members_as_percent_of_their_mean_size": 17.0}, "rev-vdW-DF2 against r²SCAN+rVV10": {"on_each_member's_sign": {"agree": 4, "disagree": 0}, "on_each_pair's_order": {"agree": 6, "disagree": 0}, "mean_difference": -0.015, "mean_absolute_difference_as_percent_of_the_mean_size": 1.1, "mean_absolute_difference_in_changes_between_members_as_percent_of_their_mean_size": 5.4}, "CCSD(T) on a cluster against r²SCAN+rVV10": {"on_each_member's_sign": {"agree": 4, "disagree": 0}, "on_each_pair's_order": {"agree": 5, "disagree": 0, "too_close_to_tell": 1}, "mean_difference": 0.22, "mean_absolute_difference_as_percent_of_the_mean_size": 15.8, "mean_absolute_difference_in_changes_between_members_as_percent_of_their_mean_size": 16.1}, "RPBE against r²SCAN+rVV10": {"on_each_member's_sign": {"agree": 4, "disagree": 0}, "on_each_pair's_order": {"agree": 5, "disagree": 0, "too_close_to_tell": 1}, "mean_difference": 0.237, "mean_absolute_difference_as_percent_of_the_mean_size": 17.0, "mean_absolute_difference_in_changes_between_members_as_percent_of_their_mean_size": 20.5}, "ωB97M-V on a cluster against r²SCAN+rVV10": {"on_each_member's_sign": {"agree": 4, "disagree": 0}, "on_each_pair's_order": {"agree": 5, "disagree": 0, "too_close_to_tell": 1}, "mean_difference": 0.102, "mean_absolute_difference_as_percent_of_the_mean_size": 7.3, "mean_absolute_difference_in_changes_between_members_as_percent_of_their_mean_size": 17.0}}}, {"quantity": "the largest rise on the whole way from the reactants to the products, any desorption included, in eV", "methods_and_checks": ["Plane-wave PAW DFT on slabs in VASP 6.6.1, with no zero-point terms. A learned potential proposed the structures, r²SCAN+rVV10 converged them, and any other method is a single point on those. Where 17 saddles from the same search were set against experiments, mostly for small molecules on silicon and metals, r²SCAN+rVV10's energy from the gas was off by 0.38 eV on average (70% of their mean size), and too low in 16. Against seven measured activation energies of eliminations from silanes, halodisilanes and germanes in the gas, r²SCAN+rVV10 with zero-point terms was off by 0.18 eV on average (8%), and missed our mark on the changes between like reactions (0.28 eV off, or about 100% of their mean size). On those molecules ωB97M-V (7%) and CCSD(T) (5%) met our marks. The highest step of one atom's removal didn't predict the measured activation energies of eight whole etches of Si and SiO₂, and missed our mark. Three of those, all by halogens or their atoms, had a stage for which no path to a stable product was found, and the other five were off by 0.8 eV on average (about 80%). These checks, and any counts of repeated searches, are from calculations in our DFT code, another code. The quickest 26 of 28 steps that were searched afresh in both codes had the same sort of outcome, though in one a search found only a part of the path. Their r²SCAN+rVV10 barriers and other energies differed by a mean 0.018 eV (under 2%), and by at most 0.05 eV but for two reaction energies (0.13 and 0.28 eV), whose searches probably found different products. The other 2 weren't compared. RPBE has no dispersion term, so can put a state that dispersion binds, as it does a large adsorbed molecule, far too high. The methods' agreement is therefore also counted without it. A value “on a cluster” is a hybrid's on the slab, corrected to the named method on a cluster that is cut from it, and so isn't independent of that hybrid's."], "members": [{"member": "-4", "note": "Its own record lists a doubt. The bond may stay as a dative one, so this is an addition across it.", "r²SCAN+rVV10": 1.55, "CCSD(T) on a cluster": 1.78, "HSE06-D3(BJ)": 1.68, "rev-vdW-DF2": 1.53, "RPBE": 1.76, "ωB97M-V on a cluster": 1.67}, {"member": "-2", "note": "Its own record lists a doubt. The bond may stay as a dative one, so this is an addition across it.", "r²SCAN+rVV10": 1.49, "CCSD(T) on a cluster": 1.69, "HSE06-D3(BJ)": 1.57, "rev-vdW-DF2": 1.47, "RPBE": 1.71, "ωB97M-V on a cluster": 1.57}, {"member": "2", "note": "Its own record lists a doubt. The bond may stay as a dative one, so this is an addition across it.", "r²SCAN+rVV10": 1.3, "CCSD(T) on a cluster": 1.5, "HSE06-D3(BJ)": 1.39, "rev-vdW-DF2": 1.28, "RPBE": 1.54, "ωB97M-V on a cluster": 1.38}, {"member": "4", "note": "Its own record lists a doubt. The bond may stay as a dative one, so this is an addition across it.", "r²SCAN+rVV10": 1.24, "CCSD(T) on a cluster": 1.49, "HSE06-D3(BJ)": 1.37, "rev-vdW-DF2": 1.24, "RPBE": 1.52, "ωB97M-V on a cluster": 1.37}], "agreement": {"margin": 0.03, "all methods but CCSD(T) on a cluster and RPBE and ωB97M-V on a cluster": {"on_each_member's_sign": {"agree": 4, "disagree": 0}, "on_each_pair's_order": {"agree": 5, "disagree": 0, "too_close_to_tell": 1}}, "all methods": {"on_each_member's_sign": {"agree": 4, "disagree": 0}, "on_each_pair's_order": {"agree": 5, "disagree": 0, "too_close_to_tell": 1}}, "HSE06-D3(BJ) against r²SCAN+rVV10": {"on_each_member's_sign": {"agree": 4, "disagree": 0}, "on_each_pair's_order": {"agree": 5, "disagree": 0, "too_close_to_tell": 1}, "mean_difference": 0.107, "mean_absolute_difference_as_percent_of_the_mean_size": 7.7, "mean_absolute_difference_in_changes_between_members_as_percent_of_their_mean_size": 17.0}, "rev-vdW-DF2 against r²SCAN+rVV10": {"on_each_member's_sign": {"agree": 4, "disagree": 0}, "on_each_pair's_order": {"agree": 6, "disagree": 0}, "mean_difference": -0.015, "mean_absolute_difference_as_percent_of_the_mean_size": 1.1, "mean_absolute_difference_in_changes_between_members_as_percent_of_their_mean_size": 5.4}, "CCSD(T) on a cluster against r²SCAN+rVV10": {"on_each_member's_sign": {"agree": 4, "disagree": 0}, "on_each_pair's_order": {"agree": 5, "disagree": 0, "too_close_to_tell": 1}, "mean_difference": 0.22, "mean_absolute_difference_as_percent_of_the_mean_size": 15.8, "mean_absolute_difference_in_changes_between_members_as_percent_of_their_mean_size": 16.1}, "RPBE against r²SCAN+rVV10": {"on_each_member's_sign": {"agree": 4, "disagree": 0}, "on_each_pair's_order": {"agree": 5, "disagree": 0, "too_close_to_tell": 1}, "mean_difference": 0.237, "mean_absolute_difference_as_percent_of_the_mean_size": 17.0, "mean_absolute_difference_in_changes_between_members_as_percent_of_their_mean_size": 20.5}, "ωB97M-V on a cluster against r²SCAN+rVV10": {"on_each_member's_sign": {"agree": 4, "disagree": 0}, "on_each_pair's_order": {"agree": 5, "disagree": 0, "too_close_to_tell": 1}, "mean_difference": 0.102, "mean_absolute_difference_as_percent_of_the_mean_size": 7.3, "mean_absolute_difference_in_changes_between_members_as_percent_of_their_mean_size": 17.0}}}, {"quantity": "the saddle's energy from the gas, in eV", "methods_and_checks": ["Plane-wave PAW DFT on slabs in VASP 6.6.1, with no zero-point terms. A learned potential proposed the structures, r²SCAN+rVV10 converged them, and any other method is a single point on those. Where 17 saddles from the same search were set against experiments, mostly for small molecules on silicon and metals, r²SCAN+rVV10's energy from the gas was off by 0.38 eV on average (70% of their mean size), and too low in 16. Against seven measured activation energies of eliminations from silanes, halodisilanes and germanes in the gas, r²SCAN+rVV10 with zero-point terms was off by 0.18 eV on average (8%), and missed our mark on the changes between like reactions (0.28 eV off, or about 100% of their mean size). On those molecules ωB97M-V (7%) and CCSD(T) (5%) met our marks. The highest step of one atom's removal didn't predict the measured activation energies of eight whole etches of Si and SiO₂, and missed our mark. Three of those, all by halogens or their atoms, had a stage for which no path to a stable product was found, and the other five were off by 0.8 eV on average (about 80%). These checks, and any counts of repeated searches, are from calculations in our DFT code, another code. The quickest 26 of 28 steps that were searched afresh in both codes had the same sort of outcome, though in one a search found only a part of the path. Their r²SCAN+rVV10 barriers and other energies differed by a mean 0.018 eV (under 2%), and by at most 0.05 eV but for two reaction energies (0.13 and 0.28 eV), whose searches probably found different products. The other 2 weren't compared. RPBE has no dispersion term, so can put a state that dispersion binds, as it does a large adsorbed molecule, far too high. The methods' agreement is therefore also counted without it. A value “on a cluster” is a hybrid's on the slab, corrected to the named method on a cluster that is cut from it, and so isn't independent of that hybrid's."], "members": [{"member": "-4", "note": "Its own record lists a doubt. The bond may stay as a dative one, so this is an addition across it.", "r²SCAN+rVV10": 0.67, "CCSD(T) on a cluster": 0.96, "HSE06-D3(BJ)": 0.85, "rev-vdW-DF2": 0.7, "RPBE": 1.23, "ωB97M-V on a cluster": 0.82}, {"member": "-2", "note": "Its own record lists a doubt. The bond may stay as a dative one, so this is an addition across it.", "r²SCAN+rVV10": 0.66, "CCSD(T) on a cluster": 0.98, "HSE06-D3(BJ)": 0.86, "rev-vdW-DF2": 0.72, "RPBE": 1.33, "ωB97M-V on a cluster": 0.84}, {"member": "2", "note": "Its own record lists a doubt. The bond may stay as a dative one, so this is an addition across it.", "r²SCAN+rVV10": 0.47, "CCSD(T) on a cluster": 0.78, "HSE06-D3(BJ)": 0.67, "rev-vdW-DF2": 0.53, "RPBE": 1.1, "ωB97M-V on a cluster": 0.65}, {"member": "4", "note": "Its own record lists a doubt. The bond may stay as a dative one, so this is an addition across it.", "r²SCAN+rVV10": 0.42, "CCSD(T) on a cluster": 0.73, "HSE06-D3(BJ)": 0.61, "rev-vdW-DF2": 0.46, "RPBE": 1.01, "ωB97M-V on a cluster": 0.59}], "agreement": {"margin": 0.03, "all methods but CCSD(T) on a cluster and RPBE and ωB97M-V on a cluster": {"on_each_member's_sign": {"agree": 4, "disagree": 0}, "on_each_pair's_order": {"agree": 5, "disagree": 0, "too_close_to_tell": 1}}, "all methods": {"on_each_member's_sign": {"agree": 4, "disagree": 0}, "on_each_pair's_order": {"agree": 5, "disagree": 0, "too_close_to_tell": 1}}, "HSE06-D3(BJ) against r²SCAN+rVV10": {"on_each_member's_sign": {"agree": 4, "disagree": 0}, "on_each_pair's_order": {"agree": 5, "disagree": 0, "too_close_to_tell": 1}, "mean_difference": 0.193, "mean_absolute_difference_as_percent_of_the_mean_size": 34.7, "mean_absolute_difference_in_changes_between_members_as_percent_of_their_mean_size": 7.4}, "rev-vdW-DF2 against r²SCAN+rVV10": {"on_each_member's_sign": {"agree": 4, "disagree": 0}, "on_each_pair's_order": {"agree": 5, "disagree": 0, "too_close_to_tell": 1}, "mean_difference": 0.0475, "mean_absolute_difference_as_percent_of_the_mean_size": 8.6, "mean_absolute_difference_in_changes_between_members_as_percent_of_their_mean_size": 11.7}, "CCSD(T) on a cluster against r²SCAN+rVV10": {"on_each_member's_sign": {"agree": 4, "disagree": 0}, "on_each_pair's_order": {"agree": 5, "disagree": 0, "too_close_to_tell": 1}, "mean_difference": 0.307, "mean_absolute_difference_as_percent_of_the_mean_size": 55.4, "mean_absolute_difference_in_changes_between_members_as_percent_of_their_mean_size": 9.6}, "RPBE against r²SCAN+rVV10": {"on_each_member's_sign": {"agree": 4, "disagree": 0}, "on_each_pair's_order": {"agree": 5, "disagree": 0, "too_close_to_tell": 1}, "mean_difference": 0.613, "mean_absolute_difference_as_percent_of_the_mean_size": 110.4, "mean_absolute_difference_in_changes_between_members_as_percent_of_their_mean_size": 39.4}, "ωB97M-V on a cluster against r²SCAN+rVV10": {"on_each_member's_sign": {"agree": 4, "disagree": 0}, "on_each_pair's_order": {"agree": 5, "disagree": 0, "too_close_to_tell": 1}, "mean_difference": 0.17, "mean_absolute_difference_as_percent_of_the_mean_size": 30.6, "mean_absolute_difference_in_changes_between_members_as_percent_of_their_mean_size": 10.6}}}, {"quantity": "the adsorption energy, in eV", "methods_and_checks": ["Plane-wave PAW DFT on slabs in VASP 6.6.1, with no zero-point terms. A learned potential proposed the structures, r²SCAN+rVV10 converged them, and any other method is a single point on those. Where 17 saddles from the same search were set against experiments, mostly for small molecules on silicon and metals, r²SCAN+rVV10's energy from the gas was off by 0.38 eV on average (70% of their mean size), and too low in 16. Against seven measured activation energies of eliminations from silanes, halodisilanes and germanes in the gas, r²SCAN+rVV10 with zero-point terms was off by 0.18 eV on average (8%), and missed our mark on the changes between like reactions (0.28 eV off, or about 100% of their mean size). On those molecules ωB97M-V (7%) and CCSD(T) (5%) met our marks. The highest step of one atom's removal didn't predict the measured activation energies of eight whole etches of Si and SiO₂, and missed our mark. Three of those, all by halogens or their atoms, had a stage for which no path to a stable product was found, and the other five were off by 0.8 eV on average (about 80%). These checks, and any counts of repeated searches, are from calculations in our DFT code, another code. The quickest 26 of 28 steps that were searched afresh in both codes had the same sort of outcome, though in one a search found only a part of the path. Their r²SCAN+rVV10 barriers and other energies differed by a mean 0.018 eV (under 2%), and by at most 0.05 eV but for two reaction energies (0.13 and 0.28 eV), whose searches probably found different products. The other 2 weren't compared. RPBE has no dispersion term, so can put a state that dispersion binds, as it does a large adsorbed molecule, far too high. The methods' agreement is therefore also counted without it. A value “on a cluster” is a hybrid's on the slab, corrected to the named method on a cluster that is cut from it, and so isn't independent of that hybrid's."], "members": [{"member": "-4", "note": "Its own record lists a doubt. The bond may stay as a dative one, so this is an addition across it.", "r²SCAN+rVV10": -0.88, "CCSD(T) on a cluster": -0.83, "HSE06-D3(BJ)": -0.83, "rev-vdW-DF2": -0.83, "RPBE": -0.53, "ωB97M-V on a cluster": -0.85}, {"member": "-2", "note": "Its own record lists a doubt. The bond may stay as a dative one, so this is an addition across it.", "r²SCAN+rVV10": -0.83, "CCSD(T) on a cluster": -0.71, "HSE06-D3(BJ)": -0.71, "rev-vdW-DF2": -0.75, "RPBE": -0.38, "ωB97M-V on a cluster": -0.73}, {"member": "2", "note": "Its own record lists a doubt. The bond may stay as a dative one, so this is an addition across it.", "r²SCAN+rVV10": -0.82, "CCSD(T) on a cluster": -0.72, "HSE06-D3(BJ)": -0.72, "rev-vdW-DF2": -0.76, "RPBE": -0.43, "ωB97M-V on a cluster": -0.74}, {"member": "4", "note": "Its own record lists a doubt. The bond may stay as a dative one, so this is an addition across it.", "r²SCAN+rVV10": -0.82, "CCSD(T) on a cluster": -0.76, "HSE06-D3(BJ)": -0.76, "rev-vdW-DF2": -0.78, "RPBE": -0.51, "ωB97M-V on a cluster": -0.78}], "agreement": {"margin": 0.03, "all methods but CCSD(T) on a cluster and RPBE and ωB97M-V on a cluster": {"on_each_member's_sign": {"agree": 4, "disagree": 0}, "on_each_pair's_order": {"agree": 3, "disagree": 0, "too_close_to_tell": 3}}, "all methods": {"on_each_member's_sign": {"agree": 4, "disagree": 0}, "on_each_pair's_order": {"agree": 2, "disagree": 0, "too_close_to_tell": 4}}, "HSE06-D3(BJ) against r²SCAN+rVV10": {"on_each_member's_sign": {"agree": 4, "disagree": 0}, "on_each_pair's_order": {"agree": 3, "disagree": 0, "too_close_to_tell": 3}, "mean_difference": 0.0825, "mean_absolute_difference_as_percent_of_the_mean_size": 9.9, "mean_absolute_difference_in_changes_between_members_as_percent_of_their_mean_size": 131.6}, "rev-vdW-DF2 against r²SCAN+rVV10": {"on_each_member's_sign": {"agree": 4, "disagree": 0}, "on_each_pair's_order": {"agree": 3, "disagree": 0, "too_close_to_tell": 3}, "mean_difference": 0.0575, "mean_absolute_difference_as_percent_of_the_mean_size": 6.9, "mean_absolute_difference_in_changes_between_members_as_percent_of_their_mean_size": 68.4}, "CCSD(T) on a cluster against r²SCAN+rVV10": {"on_each_member's_sign": {"agree": 4, "disagree": 0}, "on_each_pair's_order": {"agree": 3, "disagree": 0, "too_close_to_tell": 3}, "mean_difference": 0.0825, "mean_absolute_difference_as_percent_of_the_mean_size": 9.9, "mean_absolute_difference_in_changes_between_members_as_percent_of_their_mean_size": 131.6}, "RPBE against r²SCAN+rVV10": {"on_each_member's_sign": {"agree": 4, "disagree": 0}, "on_each_pair's_order": {"agree": 2, "disagree": 0, "too_close_to_tell": 4}, "mean_difference": 0.375, "mean_absolute_difference_as_percent_of_the_mean_size": 44.8, "mean_absolute_difference_in_changes_between_members_as_percent_of_their_mean_size": 242.1}, "ωB97M-V on a cluster against r²SCAN+rVV10": {"on_each_member's_sign": {"agree": 4, "disagree": 0}, "on_each_pair's_order": {"agree": 3, "disagree": 0, "too_close_to_tell": 3}, "mean_difference": 0.0625, "mean_absolute_difference_as_percent_of_the_mean_size": 7.5, "mean_absolute_difference_in_changes_between_members_as_percent_of_their_mean_size": 131.6}}}, {"quantity": "the reaction energy, in eV", "methods_and_checks": ["Plane-wave PAW DFT on slabs in VASP 6.6.1, with no zero-point terms. A learned potential proposed the structures, r²SCAN+rVV10 converged them, and any other method is a single point on those. Where 17 saddles from the same search were set against experiments, mostly for small molecules on silicon and metals, r²SCAN+rVV10's energy from the gas was off by 0.38 eV on average (70% of their mean size), and too low in 16. Against seven measured activation energies of eliminations from silanes, halodisilanes and germanes in the gas, r²SCAN+rVV10 with zero-point terms was off by 0.18 eV on average (8%), and missed our mark on the changes between like reactions (0.28 eV off, or about 100% of their mean size). On those molecules ωB97M-V (7%) and CCSD(T) (5%) met our marks. The highest step of one atom's removal didn't predict the measured activation energies of eight whole etches of Si and SiO₂, and missed our mark. Three of those, all by halogens or their atoms, had a stage for which no path to a stable product was found, and the other five were off by 0.8 eV on average (about 80%). These checks, and any counts of repeated searches, are from calculations in our DFT code, another code. The quickest 26 of 28 steps that were searched afresh in both codes had the same sort of outcome, though in one a search found only a part of the path. Their r²SCAN+rVV10 barriers and other energies differed by a mean 0.018 eV (under 2%), and by at most 0.05 eV but for two reaction energies (0.13 and 0.28 eV), whose searches probably found different products. The other 2 weren't compared. RPBE has no dispersion term, so can put a state that dispersion binds, as it does a large adsorbed molecule, far too high. The methods' agreement is therefore also counted without it. A value “on a cluster” is a hybrid's on the slab, corrected to the named method on a cluster that is cut from it, and so isn't independent of that hybrid's."], "members": [{"member": "-4", "note": "Its own record lists a doubt. The bond may stay as a dative one, so this is an addition across it. It's to the lowest product found. The path's own is +0.26 eV in r²SCAN+rVV10.", "r²SCAN+rVV10": 0.22, "HSE06-D3(BJ)": 0.38, "rev-vdW-DF2": 0.3, "RPBE": 0.86}, {"member": "-2", "note": "Its own record lists a doubt. The bond may stay as a dative one, so this is an addition across it.", "r²SCAN+rVV10": 0.14, "CCSD(T) on a cluster": 0.32, "HSE06-D3(BJ)": 0.29, "rev-vdW-DF2": 0.22, "RPBE": 0.75, "ωB97M-V on a cluster": 0.26}, {"member": "2", "note": "Its own record lists a doubt. The bond may stay as a dative one, so this is an addition across it. It's to the lowest product found. The path's own is +0.07 eV in r²SCAN+rVV10.", "r²SCAN+rVV10": -0.02, "HSE06-D3(BJ)": 0.14, "rev-vdW-DF2": 0.07, "RPBE": 0.56}, {"member": "4", "note": "Its own record lists a doubt. The bond may stay as a dative one, so this is an addition across it. It's to the lowest product found. The path's own is +0.02 eV in r²SCAN+rVV10.", "r²SCAN+rVV10": -0.09, "HSE06-D3(BJ)": 0.07, "rev-vdW-DF2": 0.01, "RPBE": 0.47}], "agreement": {"margin": 0.03, "all methods but RPBE and CCSD(T) on a cluster and ωB97M-V on a cluster": {"on_each_member's_sign": {"agree": 2, "disagree": 1, "too_close_to_tell": 1}, "on_each_pair's_order": {"agree": 6, "disagree": 0}}, "all methods": {"on_each_member's_sign": {"agree": 2, "disagree": 1, "too_close_to_tell": 1}, "on_each_pair's_order": {"agree": 6, "disagree": 0}}, "HSE06-D3(BJ) against r²SCAN+rVV10": {"on_each_member's_sign": {"agree": 2, "disagree": 1, "too_close_to_tell": 1}, "on_each_pair's_order": {"agree": 6, "disagree": 0}, "mean_difference": 0.158, "mean_absolute_difference_as_percent_of_the_mean_size": 134.0, "mean_absolute_difference_in_changes_between_members_as_percent_of_their_mean_size": 2.8}, "rev-vdW-DF2 against r²SCAN+rVV10": {"on_each_member's_sign": {"agree": 2, "disagree": 0, "too_close_to_tell": 2}, "on_each_pair's_order": {"agree": 6, "disagree": 0}, "mean_difference": 0.0875, "mean_absolute_difference_as_percent_of_the_mean_size": 74.5, "mean_absolute_difference_in_changes_between_members_as_percent_of_their_mean_size": 6.4}, "RPBE against r²SCAN+rVV10": {"on_each_member's_sign": {"agree": 2, "disagree": 1, "too_close_to_tell": 1}, "on_each_pair's_order": {"agree": 6, "disagree": 0}, "mean_difference": 0.598, "mean_absolute_difference_as_percent_of_the_mean_size": 508.5, "mean_absolute_difference_in_changes_between_members_as_percent_of_their_mean_size": 24.8}}}]}